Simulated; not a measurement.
{"film": "amorphous Sc₂O₃", "gas": "Kr", "method": "Plane-wave PAW DFT in VASP 6.6.1, at Γ, in fixed periodic cells with one neutral molecule or atom of the gas. The learned potential PET-MAD-S 1.6, with D3, proposed the sites and paths, and chose the optimiser's steps. Any structure here was then relaxed on r²SCAN+rVV10's own forces, with a cutoff of 400 eV and VASP's standard PAW datasets for most non-metals. Those settings also gave the vibrations, and leave multiple bonds such as N₂'s about 1% too long. Energies are single points at those structures, with more accurate datasets and a cutoff of 600 eV, in r²SCAN+rVV10, rev-vdW-DF2, PBE0-D3(BJ) and r²SCAN. The last lacks long-range dispersion, and any of them may prefer another site or path than the first's. Spin is assumed to be absent. Energies have no zero-point or thermal term, unless they say so.", "cells": "The film is modelled by 6 periodic cells, with no surface, which were chosen from 11 for a low energy and a wide gap. First the learned potential PET-MAD-S 1.6 quenched them from the melt at a median of about 300 K/ps, with springs to keep hot anions from pairing. r²SCAN, in an earlier build of our DFT code, then aged each by keeping whichever of over 100 local disturbances lowered it, and r²SCAN+rVV10 relaxed it to zero stress. This case tried 5 of them, with their atoms relaxed again in VASP.", "check_against_measurements": "This case has no verdict of its own. r²SCAN+rVV10's medians, with zero-point energy, were compared with measurements by marks that were set beforehand. For He, Ne, H₂, O₂, Ar and N₂ in plain, melt-quenched amorphous SiO₂ they're 0.07 eV from silica glass's heats of solution on average, and five bind too strongly. That passes the mark of 0.1 eV, but is 64% of their mean size, so it shows little more than that they're small. SiO₂ of ordinary density that was built by bond switching does the same.", "known_errors": "These are in r²SCAN+rVV10, with percentages of the values' mean size. A case's cells scatter by 0.12 eV (33%) on average, as a standard deviation, so a median of five is itself rough. In cells of 22 films, nearly all of light elements, eight k-points, relaxing at the final settings, or single points in a second code (our DFT code) each moved the value by at most 0.006 eV (under 2%) on average, as did eight copies of the cell with one molecule, in the learned potential. A harder search from another seed found a site more than 0.05 eV lower in 1 of 30 cells, by 0.38 eV (57% of that one).", "film_alone": {"atoms_in_a_cell": {"O": 63, "Sc": 42}, "density_g_per_cm3": 3.84, "median_gap_at_Γ_eV": {"r²SCAN+rVV10": 4.22, "rev-vdW-DF2": 3.73, "PBE0-D3(BJ)": 6.22, "r²SCAN": 4.23}}, "definitions": "A cell's energy of solution is that of moving one molecule or atom from the vacuum to the lowest site found in that cell, and is negative where it binds. The gas has to stay whole, with no new covalent bond, though it may bind to a metal's ion, and H₂O, NH₃, HF and H₂ to any cation. The potential relaxed it from dozens of starts in each cell, and r²SCAN+rVV10 from the lowest few of those. A real film also has rare sites that cells so small lack, which could hold the first of a gas more tightly. The gas's vibrations are harmonic, with the film held. One whose force constant is negative or under 0.05 eV/Å² is listed as soft, and is raised to that wherever it's used. The film's strain energy is that of its atoms as they stand, with the gas taken away, minus the relaxed film's. Two of the film's atoms count as bonded up to 0.33 Å beyond their covalent radii's sum, but not a metal to a metal, Si or Ge, nor two cations that only share an edge. A bond is listed as broken or made only if their distance also changes by more than 0.5 Å.", "cells_with_a_value": 5, "median_energy_of_solution_eV": {"r²SCAN+rVV10": 2.66, "rev-vdW-DF2": 2.74, "PBE0-D3(BJ)": 2.53, "r²SCAN": 3.06}, "methods_with_dispersion_agree": {"on_the_sign": true, "spread_eV": 0.21, "as_a_percent_of_r²SCAN+rVV10's": 8}, "r²SCAN+rVV10's_median_with_the_gas's_zero-point_energy_eV": 2.69, "by_cell": {"cell 1": {"energy_above_the_free_gas_eV": {"r²SCAN+rVV10": 2.66, "rev-vdW-DF2": 2.74, "PBE0-D3(BJ)": 2.53, "r²SCAN": 3.06}, "r²SCAN+rVV10": {"zero-point_energy_above_the_free_gas's_eV": 0.03, "gas's_wavenumbers_per_cm": [110, 140, 170], "nearest_contacts_Å": "Kr···O 2.66, Kr···O 2.69, Kr···O 2.76, Kr···O 2.77, Kr···O 2.96, Kr···Sc 3.02", "gas's_Bader_charge": -0.02, "from_its_centre_to_the_untouched_film's_nearest_atom_Å": 0.98, "film's_largest_move_Å": "Sc 2.49", "film's_strain_energy_eV": 1.3, "part_of_that_which_stays_once_the_film_is_relaxed_without_the_gas_eV": 0.67, "film's_bonds_changed": {"broken": {"Sc–O": 5}, "made": {"Sc–O": 6}}, "film's_atoms_within_4_Å_of_that_centre": "O -2.50 -0.47 -0.77; O 0.11 -1.51 2.22; O 2.25 0.79 -1.39; O 1.85 1.83 0.95; O 0.48 -1.43 -2.55; Sc 1.38 2.54 -0.87; O -0.64 2.53 -1.55; Sc -1.57 -2.43 1.00; O 0.43 -3.03 -0.19; Sc -0.86 0.32 2.93; Sc -2.06 1.05 -2.13; O -1.80 1.92 1.72; O -2.45 -0.80 2.04; O 2.97 -1.49 0.20; Sc 1.98 -2.36 -1.36; Sc 3.37 0.56 0.40; Sc -3.32 0.61 0.84; Sc 1.91 -2.48 1.66; Sc 2.09 -0.15 -3.11; Sc -1.95 3.41 0.02; O -3.33 1.99 -0.71"}}, "cell 2": {"energy_above_the_free_gas_eV": {"r²SCAN+rVV10": 2.96, "rev-vdW-DF2": 3.0, "PBE0-D3(BJ)": 2.96, "r²SCAN": 3.37}, "r²SCAN+rVV10": {"zero-point_energy_above_the_free_gas's_eV": 0.03, "gas's_wavenumbers_per_cm": [120, 120, 170], "nearest_contacts_Å": "Kr···Sc 2.71, Kr···O 2.73, Kr···O 2.82, Kr···O 2.90, Kr···O 2.97, Kr···O 2.98", "gas's_Bader_charge": -0.01, "from_its_centre_to_the_untouched_film's_nearest_atom_Å": 1.01, "film's_largest_move_Å": "O 2.19", "film's_strain_energy_eV": 2.22, "part_of_that_which_stays_once_the_film_is_relaxed_without_the_gas_eV": 1.19, "film's_bonds_changed": {"broken": {"Sc–O": 6}, "made": {"Sc–O": 8}}, "film's_atoms_within_4_Å_of_that_centre": "Sc 1.34 2.35 -0.13; O -0.89 -2.17 1.40; O -0.44 -1.76 -2.17; O -1.60 1.06 2.17; O 2.78 0.96 0.37; O 2.07 -2.07 0.60; Sc -2.31 1.94 0.38; O 1.43 1.74 -2.09; O -0.67 2.91 -0.80; Sc 0.87 -0.26 -3.00; O -2.88 0.55 -1.11; Sc 0.94 -1.92 2.30; O -0.87 0.84 -3.05; Sc -2.18 -0.78 -2.50; O 0.98 2.65 1.96; Sc 3.34 -0.81 -0.47; Sc -1.94 -0.94 2.84; O 2.58 -1.16 -2.24; O 2.20 -0.44 2.96; O -0.16 -0.88 3.68; Sc -0.33 2.67 -2.77; Sc 2.73 1.43 2.34; Sc -2.32 -3.13 0.47"}}, "cell 3": {"energy_above_the_free_gas_eV": {"r²SCAN+rVV10": 2.23, "rev-vdW-DF2": 2.32, "PBE0-D3(BJ)": 2.12, "r²SCAN": 2.61}, "r²SCAN+rVV10": {"zero-point_energy_above_the_free_gas's_eV": 0.03, "gas's_wavenumbers_per_cm": [120, 150, 190], "nearest_contacts_Å": "Kr···Sc 2.64, Kr···O 2.74, Kr···O 2.77, Kr···O 2.79, Kr···O 2.83, Kr···Sc 2.86", "gas's_Bader_charge": -0.01, "from_its_centre_to_the_untouched_film's_nearest_atom_Å": 2.29, "film's_largest_move_Å": "O 0.69", "film's_strain_energy_eV": 0.85, "film's_bonds_changed": {"broken": {"Sc–O": 1}}, "film's_atoms_within_4_Å_of_that_centre": "Sc 1.84 -0.70 1.76; O -1.84 0.21 -2.02; O -1.21 -2.27 -1.05; O -2.43 0.73 1.16; O 0.78 1.00 2.53; Sc -0.96 2.00 1.79; O 2.57 1.29 -0.46; O 1.36 -1.72 -1.95; O 1.10 0.83 -2.60; Sc -2.80 -0.89 -0.42; Sc 1.17 2.54 -1.19; Sc -0.34 -0.96 -2.88; O 1.53 -2.57 0.89; O 0.26 3.11 0.64; Sc 2.78 -0.21 -1.73; Sc 0.47 -3.39 -0.68; O 3.55 -0.90 0.44; O -0.90 3.23 -1.65; O 0.88 -1.58 3.27; Sc -2.32 2.01 -2.54"}}, "cell 4": {"energy_above_the_free_gas_eV": {"r²SCAN+rVV10": 1.22, "rev-vdW-DF2": 1.37, "PBE0-D3(BJ)": 1.2, "r²SCAN": 1.62}, "r²SCAN+rVV10": {"zero-point_energy_above_the_free_gas's_eV": 0.02, "gas's_wavenumbers_per_cm": [90, 100, 140], "nearest_contacts_Å": "Kr···Sc 2.86, Kr···O 2.87, Kr···O 2.98, Kr···O 2.98, Kr···O 2.99, Kr···O 3.12", "gas's_Bader_charge": -0.02, "from_its_centre_to_the_untouched_film's_nearest_atom_Å": 0.6, "film's_largest_move_Å": "O 3.10", "film's_strain_energy_eV": 1.04, "part_of_that_which_stays_once_the_film_is_relaxed_without_the_gas_eV": 0.91, "film's_bonds_changed": {"broken": {"Sc–O": 9}, "made": {"Sc–O": 14}}, "film's_atoms_within_4_Å_of_that_centre": "Sc -0.11 -1.14 -2.62; O -1.18 1.70 1.99; O 2.97 0.26 -0.10; O 1.31 -0.04 2.68; O -1.03 -2.44 -1.39; O -1.13 0.69 -2.83; O -0.56 3.05 -0.57; O 1.62 0.10 -2.70; Sc -2.58 1.12 -1.47; Sc -0.11 -1.58 2.80; O -2.37 -1.68 1.50; Sc 2.79 1.00 1.77; O -3.40 0.63 0.36; Sc -2.66 0.28 2.28; O 1.80 -3.10 -0.34; O 0.00 -3.22 1.65; Sc 0.58 1.75 -3.34; Sc 0.05 1.45 3.55; Sc 3.49 -1.64 -0.35; O -3.29 -0.81 -1.89; Sc -0.28 -3.88 -0.23; O 1.90 2.70 -2.08; O 2.54 2.96 0.81; O -1.29 -0.18 3.77"}}, "cell 5": {"energy_above_the_free_gas_eV": {"r²SCAN+rVV10": 2.84, "rev-vdW-DF2": 2.92, "PBE0-D3(BJ)": 2.77, "r²SCAN": 3.24}, "r²SCAN+rVV10": {"zero-point_energy_above_the_free_gas's_eV": 0.03, "gas's_wavenumbers_per_cm": [120, 150, 200], "nearest_contacts_Å": "Kr···O 2.69, Kr···Sc 2.72, Kr···Sc 2.73, Kr···O 2.79, Kr···O 2.79, Kr···O 2.82", "gas's_Bader_charge": -0.01, "from_its_centre_to_the_untouched_film's_nearest_atom_Å": 0.8, "film's_largest_move_Å": "O 1.89", "film's_strain_energy_eV": 1.33, "part_of_that_which_stays_once_the_film_is_relaxed_without_the_gas_eV": 0.2, "film's_bonds_changed": {"broken": {"Sc–O": 3}, "made": {"Sc–O": 6}}, "film's_atoms_within_4_Å_of_that_centre": "O 0.53 -0.57 -2.57; Sc 1.44 -2.01 -1.13; Sc -0.32 1.15 2.46; O -2.28 -1.47 0.66; O -0.20 -0.83 2.66; O 2.10 0.56 1.79; O 0.31 2.68 1.02; O -0.30 2.01 -2.10; Sc -1.48 0.28 -2.54; O 2.78 -0.40 -0.98; Sc -1.45 2.60 -0.12; O -2.09 1.62 1.57; O -2.76 1.02 -0.91; O 0.45 -3.16 0.21; Sc 1.70 1.03 -2.52; Sc -0.88 -2.54 1.78; Sc -3.41 0.16 0.87; O 2.47 2.31 -1.16; O -2.03 -1.79 -2.42; Sc 3.47 1.11 0.25; Sc 2.06 -0.97 3.18"}}}, "run_times": ["r²SCAN+rVV10 relaxation and vibrations of the free gas, in VASP (1 atoms): 47 s on 16 vCPUs (AMD EPYC).", "single points in r²SCAN+rVV10, then rev-vdW-DF2, then r²SCAN, then PBE0-D3(BJ), in VASP, 17 runs (1 to 106 atoms): 177 to 9,156 s each on 16 vCPUs (AMD EPYC, Intel Xeon).", "r²SCAN+rVV10 relaxation of the film alone, in VASP, 15 runs (105 atoms): 303 to 2,625 s each on 16 vCPUs (AMD EPYC, Intel Xeon).", "the search for sites and paths with the learned potential PET-MAD-S 1.6, 5 runs (106 atoms): 7,872 to 11,482 s each on 16 vCPUs (AMD EPYC, Intel Xeon).", "r²SCAN+rVV10 relaxation of the gas at a site, in VASP, 13 runs (106 atoms): 308 to 847 s each on 16 vCPUs (AMD EPYC, Intel Xeon).", "r²SCAN+rVV10 search for the saddle at a top, in VASP, 38 runs (106 atoms): 650 to 12,439 s each on 16 vCPUs (AMD EPYC, Intel Xeon).", "r²SCAN+rVV10 relaxations from both sides of the highest top, in VASP, 6 runs (106 atoms): 1,605 to 4,006 s each on 16 vCPUs (AMD EPYC, Intel Xeon).", "single points in r²SCAN+rVV10, in VASP, 10 runs (105 atoms): 372 to 965 s each on 16 vCPUs (AMD EPYC, Intel Xeon).", "r²SCAN+rVV10 vibrations of the gas in the held film, in VASP, 10 runs (106 atoms): 578 to 918 s each on 16 vCPUs (AMD EPYC, Intel Xeon).", "r²SCAN+rVV10 second search for a saddle, with the electrons converged to 1e-7 eV, in VASP, 7 runs (106 atoms): 1,191 to 3,585 s each on 16 vCPUs (AMD EPYC, Intel Xeon)."]}